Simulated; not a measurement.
{"material": "Cmcm TaB(010) on Pm-3m LaMg(110)", "family": "joints between two conductors", "design": {"substrate": "LaMg", "film": "TaB", "fit": 1}, "method": "One abrupt interface between two stoichiometric slabs in vacuum, at 0 K, with the film strained to the substrate. Each crystal was relaxed beforehand in r²SCAN+rVV10 in VASP. The learned potential PET-MAD ranked its faces and endings, and with D3 chose the arrangement, and but for a ferromagnet set the film's thinning and inner displacements and each slab's far face, which DFT holds as they are. r²SCAN+rVV10 in our DFT code (PAW, 480 eV, dipole correction) relaxed up to 6 Å on each side of the interface, and the same atoms of each slab alone, for up to three pairs of endings. The values are those of the pair with the highest work of separation less what its two cuts cost in the potential.", "check_against_measurements": {"summary": "The works were compared with published values for 30 pairs. The 6 pairs of solid elements, whose values rest on estimated surface energies, were 0.27 J/m² off (root mean square), but the 24 of a metal on a carbide, nitride or boride, mostly measured as liquid drops and then raised by 28% (the median by which the solid metals' calculated surface energies exceed their liquids' measured surface tensions), were 1.3 J/m² too high on average, and their differences hardly beat predicting none (1.15 against 1.26 J/m²). The work functions of 41 faces, nearly all of elements, were 0.31 eV off, and 0.11 eV too low on average. Works between other compounds, and the distance, are unchecked. About a fifth of the library was added after this comparison: most of its magnets, ordered alloys and semimetals, every crystal of over 24 atoms, and those with Pr, Nd or a noble gas.", "properties": {"work of separation": {"bar": "missed, with an error in a change of 1.18 J/m², against a bar of 0.45 and 1.44 for predicting no change", "least_change_taken_as_resolved": "1.45 J/m²"}, "contact potential": {"bar": "missed, with an error in a change of 0.41 eV, against a bar of 0.30 and 0.82 for predicting no change", "least_change_taken_as_resolved": "0.45 eV"}}}, "known_limit": "Where a line on other endings gives only their values, their warnings weren't printed. Such an ending may have a field, charge in its bands, next to no gap or rearranged atoms, as about half of those in a test of junctions did.", "warnings": ["Nothing tests whether the two crystals would react, or whether this interface could be grown. Other faces, endings or oxygen contents can give very different values."], "substrate": {"formula": "LaMg", "space_group": "Pm-3m", "lattice_lengths_A": [3.963, 3.963, 3.963], "face": "(110)", "cells_in_the_ending": 1, "outer_planes_before_relaxing": "LaMg, LaMg at 2.8 Å", "bare_work_function_eV": 3.3}, "film": {"formula": "TaB", "space_group": "Cmcm", "lattice_lengths_A": [3.273, 8.664, 3.15], "face": "(010)", "cells_in_the_ending": 1, "outer_planes_before_relaxing": "Ta, B at 0.7 Å, B at 1.8 Å, Ta at 2.5 Å", "bare_work_function_eV": 4.6}, "fit": "9 cells of TaB(010) on 4 of LaMg(110), with [10-3] along [1-12], in 88.9 Å² and 148 atoms; the film is strained by −1.1% and −3.1% in the plane and +1.4% along its normal", "values": {"work_of_separation_J_per_m2": 3.23, "shortest_distance_across_A": 2.8, "contact_potential_eV": 1.29}, "standard_errors": {}, "definitions": {"work_of_separation_J_per_m2": "The energy to part the interface into two relaxed slabs, with the film still strained.", "shortest_distance_across_A": "The shortest distance between an atom of the substrate and one of the film.", "contact_potential_eV": "The film's work function less the substrate's, on the bare faces that join."}, "search": ["the learned potential PET-MAD, with D3's dispersion, relaxed 32 placings of 2 pairs of endings, and has a work of separation of 3.26 J/m² for this one", "LaMg ends, before relaxing and in one cell of its face, in LaMg, LaMg at 2.8 Å", "TaB ends, before relaxing and in one cell of its face, in Ta, B at 0.7 Å, B at 1.8 Å, Ta at 2.5 Å"], "other_endings": ["in the same DFT with TaB ending in B, Ta at 0.7 Å, Ta at 2.5 Å, which ranks 0.91 J/m² behind: contact potential +1.57 eV and work of separation 2.49 J/m²"], "bonding": "shortest distance across 2.80 Å (B–Mg, the film's atom first); contacts within 1.17 times their covalent radii and 0.7 Å of both atoms' shortest: Ta–Mg 18.0 per nm² at 2.91–3.40 Å, Ta–La 16.9 per nm² at 3.02–3.56 Å, B–La 4.5 per nm² at 3.22–3.30 Å", "structure": {"cell_A": [[7.927, 5.605, 0.0], [-7.927, 5.605, 0.0], [0.0, 0.0, 38.4]], "symbols": "La Mg La Mg La Mg La Mg La Mg La Mg La Mg La Mg La Mg La Mg La Mg La Mg La Mg La Mg La Mg La Mg La Mg La Mg La Mg La Mg Ta B B Ta Ta B B Ta Ta B B Ta Ta B B Ta Ta B B Ta Ta B B Ta Ta B B Ta Ta B B Ta Ta B B Ta Ta B B Ta Ta B B Ta Ta B B Ta Ta B B Ta Ta B B Ta Ta B B Ta Ta B B Ta Ta B B Ta Ta B B Ta Ta B B Ta Ta B B Ta Ta B B Ta Ta B B Ta Ta B B Ta Ta B B Ta Ta B B Ta Ta B B Ta Ta B B Ta", "substrate_atoms": 40, "positions_from_the_learned_potential_A": [[-3.96, 5.6, 6.82], [-1.98, 8.4, 6.82], [3.96, 2.8, 9.53], [-1.98, 5.61, 9.5], [-3.96, 5.61, 12.31], [-1.98, 8.41, 12.31], [4.0, 3.0, 15.16], [-1.99, 5.75, 14.88], [-3.51, 6.16, 17.81], [-1.54, 8.85, 18.14], [-0.0, 11.2, 6.82], [1.98, 2.79, 6.82], [-0.0, 2.8, 9.53], [-5.94, 5.61, 9.5], [0.0, 0.0, 12.31], [1.98, 2.8, 12.31], [-0.06, 2.9, 15.16], [-5.84, 5.78, 15.01], [0.27, 0.28, 17.81], [2.04, 2.89, 18.23], [-0.0, 5.6, 6.82], [1.98, 8.4, 6.82], [-0.0, 8.41, 9.53], [1.99, 5.61, 9.5], [0.0, 5.61, 12.31], [1.98, 8.41, 12.31], [-0.03, 8.56, 15.02], [1.86, 5.78, 15.12], [-0.43, 5.1, 17.77], [1.59, 7.85, 17.97], [3.96, 5.6, 6.82], [-1.98, 2.79, 6.82], [-3.96, 2.8, 9.53], [5.95, 5.61, 9.5], [3.96, 5.61, 12.31], [-1.98, 2.8, 12.31], [-3.99, 2.92, 15.17], [5.97, 5.76, 15.1], [3.9, 5.41, 17.75], [-2.3, 2.46, 18.2], [-6.29, 5.1, 31.58], [2.08, 8.52, 30.77], [-4.96, 4.16, 29.83], [3.4, 7.59, 29.04], [-4.96, 4.16, 27.22], [3.4, 7.59, 26.46], [-6.29, 5.1, 25.44], [2.08, 8.52, 24.69], [-6.3, 5.1, 22.86], [2.08, 8.52, 22.1], [-4.97, 4.16, 21.14], [3.41, 7.61, 20.3], [-3.65, 3.23, 31.58], [4.72, 6.65, 30.77], [-2.32, 2.29, 29.83], [6.05, 5.72, 29.04], [-2.32, 2.29, 27.22], [6.04, 5.72, 26.46], [-3.64, 3.23, 25.44], [4.72, 6.65, 24.68], [-3.64, 3.22, 22.86], [4.72, 6.65, 22.05], [-2.32, 2.29, 21.11], [6.04, 5.71, 20.26], [-1.0, 1.36, 31.58], [-0.56, 10.39, 30.77], [0.32, 0.42, 29.83], [0.76, 9.45, 29.04], [0.32, 0.43, 27.22], [0.76, 9.46, 26.46], [-1.0, 1.36, 25.44], [-0.56, 10.39, 24.68], [-1.0, 1.36, 22.84], [-0.57, 10.39, 22.06], [0.31, 0.42, 21.06], [0.75, 9.44, 20.31], [-0.12, 8.21, 31.58], [0.32, 6.03, 30.77], [1.2, 7.28, 29.83], [1.64, 5.09, 29.04], [1.2, 7.28, 27.22], [1.64, 5.1, 26.46], [-0.12, 8.21, 25.44], [0.32, 6.03, 24.68], [-0.13, 8.21, 22.86], [0.32, 6.03, 22.08], [1.21, 7.28, 21.14], [1.64, 5.13, 20.27], [2.52, 6.34, 31.58], [2.96, 4.16, 30.77], [3.84, 5.41, 29.83], [4.28, 3.23, 29.04], [3.84, 5.41, 27.22], [4.28, 3.23, 26.46], [2.52, 6.34, 25.44], [2.96, 4.16, 24.68], [2.53, 6.34, 22.85], [2.96, 4.17, 22.04], [3.84, 5.41, 21.05], [4.28, 3.2, 20.27], [5.16, 4.47, 31.58], [-2.32, 7.9, 30.77], [-1.44, 9.14, 29.83], [-1.0, 6.96, 29.04], [-1.44, 9.15, 27.22], [-1.0, 6.97, 26.46], [5.16, 4.47, 25.44], [-2.32, 7.9, 24.68], [5.16, 4.48, 22.84], [-2.33, 7.9, 22.07], [-1.45, 9.14, 21.11], [-0.98, 6.97, 20.31], [-1.88, 5.72, 31.58], [-1.44, 3.54, 30.77], [-0.56, 4.78, 29.83], [-0.12, 2.6, 29.04], [-0.56, 4.79, 27.22], [-0.12, 2.61, 26.46], [-1.88, 5.72, 25.44], [-1.44, 3.54, 24.68], [-1.88, 5.72, 22.85], [-1.44, 3.54, 22.07], [-0.55, 4.79, 21.08], [-0.13, 2.61, 20.28], [0.76, 3.85, 31.58], [1.2, 1.67, 30.77], [2.08, 2.92, 29.83], [-5.4, 6.34, 29.04], [2.08, 2.92, 27.22], [-5.41, 6.34, 26.46], [0.76, 3.85, 25.44], [1.2, 1.67, 24.68], [0.76, 3.85, 22.84], [1.2, 1.67, 22.05], [2.08, 2.92, 21.1], [-5.41, 6.33, 20.31], [-4.53, 7.59, 31.58], [-4.08, 5.41, 30.77], [-3.2, 6.65, 29.83], [-2.76, 4.47, 29.04], [-3.2, 6.65, 27.22], [-2.76, 4.47, 26.46], [-4.52, 7.59, 25.44], [-4.09, 5.41, 24.68], [-4.53, 7.59, 22.84], [-4.09, 5.41, 22.09], [-3.21, 6.64, 21.09], [-2.77, 4.46, 20.33]], "relaxed_positions_A": [[-3.96, 5.6, 6.82], [-1.98, 8.4, 6.82], [3.96, 2.8, 9.53], [-1.98, 5.61, 9.5], [-3.96, 5.61, 12.31], [-1.98, 8.41, 12.31], [3.98, 2.98, 15.18], [-2.0, 5.71, 14.94], [-3.6, 6.14, 17.9], [-1.56, 8.87, 18.14], [-0.0, 11.2, 6.82], [1.98, 2.79, 6.82], [-0.0, 2.8, 9.53], [-5.94, 5.61, 9.5], [0.0, 0.0, 12.31], [1.98, 2.8, 12.31], [-0.01, 2.84, 15.21], [-5.85, 5.76, 14.96], [0.29, 0.31, 17.8], [2.07, 2.9, 18.29], [-0.0, 5.6, 6.82], [1.98, 8.4, 6.82], [-0.0, 8.41, 9.53], [1.99, 5.61, 9.5], [0.0, 5.61, 12.31], [1.98, 8.41, 12.31], [-0.02, 8.55, 15.05], [1.82, 5.74, 15.14], [-0.42, 5.02, 17.84], [1.46, 7.68, 18.02], [3.96, 5.6, 6.82], [-1.98, 2.79, 6.82], [-3.96, 2.8, 9.53], [5.95, 5.61, 9.5], [3.96, 5.61, 12.31], [-1.98, 2.8, 12.31], [-4.05, 2.83, 15.32], [5.99, 5.74, 15.13], [3.9, 5.42, 17.73], [-2.24, 2.42, 18.23], [-6.27, 5.11, 31.61], [2.1, 8.53, 30.8], [-4.94, 4.17, 29.85], [3.42, 7.6, 29.06], [-4.94, 4.18, 27.24], [3.42, 7.6, 26.48], [-6.27, 5.11, 25.46], [2.1, 8.53, 24.71], [-6.28, 5.11, 22.86], [2.1, 8.54, 22.08], [-4.94, 4.18, 21.16], [3.42, 7.68, 20.23], [-3.63, 3.24, 31.61], [4.74, 6.66, 30.8], [-2.3, 2.31, 29.85], [6.07, 5.73, 29.06], [-2.3, 2.31, 27.24], [6.06, 5.73, 26.48], [-3.62, 3.24, 25.46], [4.75, 6.66, 24.71], [-3.62, 3.23, 22.87], [4.73, 6.66, 22.01], [-2.3, 2.3, 21.11], [6.06, 5.71, 20.24], [-0.98, 1.37, 31.61], [-0.54, 10.4, 30.8], [0.34, 0.44, 29.85], [0.78, 9.47, 29.06], [0.34, 0.44, 27.24], [0.78, 9.47, 26.48], [-0.98, 1.37, 25.46], [-0.55, 10.4, 24.71], [-0.99, 1.36, 22.84], [-0.54, 10.4, 22.02], [0.33, 0.43, 21.04], [0.8, 9.45, 20.26], [-0.1, 8.22, 31.61], [0.34, 6.04, 30.8], [1.22, 7.29, 29.85], [1.66, 5.11, 29.06], [1.22, 7.29, 27.24], [1.66, 5.11, 26.48], [-0.1, 8.22, 25.46], [0.34, 6.04, 24.7], [-0.11, 8.23, 22.86], [0.34, 6.05, 22.05], [1.23, 7.31, 21.14], [1.67, 5.16, 20.25], [2.54, 6.35, 31.61], [2.98, 4.17, 30.8], [3.86, 5.42, 29.85], [4.3, 3.24, 29.06], [3.86, 5.42, 27.24], [4.3, 3.24, 26.48], [2.54, 6.35, 25.46], [2.98, 4.18, 24.7], [2.55, 6.36, 22.84], [2.99, 4.18, 22.01], [3.86, 5.43, 21.03], [4.3, 3.21, 20.24], [5.18, 4.49, 31.61], [-2.3, 7.91, 30.8], [-1.42, 9.16, 29.85], [-0.98, 6.98, 29.06], [-1.42, 9.16, 27.24], [-0.98, 6.98, 26.48], [5.18, 4.49, 25.46], [-2.31, 7.91, 24.7], [5.18, 4.49, 22.83], [-2.31, 7.9, 22.04], [-1.43, 9.15, 21.11], [-0.97, 7.0, 20.29], [-1.86, 5.73, 31.61], [-1.42, 3.55, 30.8], [-0.54, 4.8, 29.85], [-0.1, 2.62, 29.06], [-0.54, 4.8, 27.24], [-0.1, 2.62, 26.48], [-1.86, 5.73, 25.46], [-1.42, 3.55, 24.7], [-1.85, 5.73, 22.85], [-1.4, 3.55, 22.06], [-0.53, 4.8, 21.05], [-0.11, 2.62, 20.25], [0.78, 3.86, 31.61], [1.22, 1.68, 30.8], [2.1, 2.93, 29.85], [-5.38, 6.35, 29.06], [2.1, 2.93, 27.24], [-5.39, 6.36, 26.48], [0.78, 3.86, 25.46], [1.22, 1.68, 24.7], [0.79, 3.87, 22.84], [1.21, 1.69, 22.03], [2.09, 2.94, 21.09], [-5.4, 6.34, 20.32], [-4.51, 7.6, 31.61], [-4.06, 5.42, 30.8], [-3.18, 6.66, 29.85], [-2.74, 4.48, 29.06], [-3.18, 6.67, 27.24], [-2.74, 4.49, 26.48], [-4.5, 7.6, 25.46], [-4.06, 5.42, 24.7], [-4.51, 7.6, 22.84], [-4.06, 5.42, 22.09], [-3.18, 6.65, 21.06], [-2.74, 4.44, 20.34]], "largest_force_eV_per_A": 0.04}, "run_times": ["structure search with the learned potential PET-MAD and D3 (148 atoms): 195 s on 16 vCPUs (AMD EPYC).", "r²SCAN+rVV10 relaxation of a slab in our DFT code, 5 runs (40 to 148 atoms): 34 to 584 s each on 16 vCPUs (AMD EPYC, Intel Xeon).", "r²SCAN+rVV10 single point of a slab in our DFT code, 5 runs (40 to 148 atoms): 25 to 301 s each on 16 vCPUs (AMD EPYC, Intel Xeon)."]}